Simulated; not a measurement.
{"formula": "FeTaO4", "space_group": "P2/c", "property": "lattice thermal conductivity", "of": {"temperature_K": 300}, "method": {"name": "the phonons' Boltzmann equation with three-phonon, four-phonon and isotope scattering but none by spins, and wave-like tunnelling between branches, on forces from r²SCAN+U", "program": "The DFT code, phono3py 4.13 and FourPhonon 1.3, with our own scripts for the force constants", "known_error": "In our test of r²SCAN near 300 K on 44 crystals that are bonded in three dimensions, it lay typically 13% above single crystals' measured values and 50% above polycrystals', and one in ten was off by a factor of 2. None of those was a metal or a magnet, or held hydrogen."}, "notes": ["The crystal is taken as perfectly ordered, and any mixing of its elements on one kind of site, as in a solid solution, would usually lower the conductivity, and greatly if their masses differ widely.", "The conductivity is a mean over directions, for the perfect lattice as it is at 0 K, whether or not that survives to this temperature.", "The force constants were fitted to the forces in 58 randomly displaced supercells, with Born charges found by perturbation theory with PBEsol+U, on the crystal as relaxed in that, with a U of 3.5 eV on Fe.", "The forces are those of the antiferromagnetic state that was calculated, at 0 K. Heat that the spins carry is left out, and so is their scattering of phonons. That scattering would lower the lattice's part, above all where the spins are disordered. In our test at 300 K, MnF₂, MnO and MnTe, and NiO and Fe₂O₃ with a U, came out at 0.7 to 1.4 times their measured conductivities, but Cr₂O₃ at 3.4 times.", "The strongest bonds set the cubic forces' share, which says little of a loosely held atom.", "The carriers' medians are weighted by the heat that each mode carries, and that of the free path needn't be the product of the other two. These medians follow whichever modes still carry the heat, so more scattering can raise them.", "Branches are counted from the lowest at each wavevector.", "The phonons' mesh has 729 wavevectors, and a listed mode's share of the heat is that of all its equivalent wavevectors together. The modes nearest Γ also stand for the longer waves that the mesh misses, so their shares, and those of the lowest frequencies, depend on the mesh.", "Tunnelling between branches is in the conductivity, and is left out of the shares of the heat and of the medians.", "The heat capacity and the diffusivity too are the vibrations' alone.", "Wavevectors q are in the reciprocal axes of the conventional cell.", "The values leave out spin–orbit coupling.", "The remaining notes are on the crystal's structure and ground state.", "In our tests on oxides, the gap in r²SCAN with a U missed measured ones by 0.5 eV on average, and was about as often too wide as too narrow.", "r²SCAN+U can choose the wrong magnetic order, or give one to a crystal that really has none."], "structure": {"cell": {"a": 4.654, "b": 5.629, "c": 5.013, "beta": 90.14}, "sites": [["Fe", "2e", 0, 0.165, 0.25], ["Ta", "2f", 0.5, 0.6782, 0.25], ["O", "4g", 0.2316, 0.1159, 0.9153], ["O", "4g", 0.2755, 0.3873, 0.4228]], "relaxed_in": "r²SCAN+U (U = 2.5 eV on Fe)", "starting_structure": "a calculated one from the Alexandria database"}, "values": {"conductivity_W_per_m_K": 9.3, "conductivity_by_axis_W_per_m_K": {"a": 10, "b": 6.7, "c": 11}, "isotopically_pure_conductivity_W_per_m_K": 9.3, "conductivity_in_100_nm_grains_W_per_m_K": 5.9, "conductivity_by_axis_within_one_100_nm_grain_W_per_m_K": {"a": 6.2, "b": 4.1, "c": 7.4}, "frequency_below_which_heat_is_carried_in_100_nm_grains_cm-1": {"50%": 96, "90%": 311}, "percent_of_heat_by_the_lowest_three_branches_in_100_nm_grains": 58, "lattice_thermal_diffusivity_mm2_per_s": 3.3, "isochoric_heat_capacity_MJ_per_m3_K": 2.84, "heat_carriers": {"median_free_path_nm": 48, "median_speed_km_per_s": 2.9, "median_lifetime_ps": 13, "percent_of_heat_capacity_that_carries_half_the_heat": 0.83}, "frequency_below_which_heat_is_carried_cm-1": {"50%": 68, "90%": 253}, "percent_of_heat_by_frequency_cm-1": {"0 to 50": 34, "50 to 100": 34, "100 to 150": 10, "150 to 200": 7, "200 to 250": 4, "250 to 300": 3, "300 to 350": 2, "over 350": 5}, "percent_of_heat_by_branch": {"1": 27, "2": 22, "3": 24, "4": 4, "5": 2, "6": 4, "7 to 36": 17}, "modes_that_carry_the_most_heat": [{"branch": 3, "at": "q = (1/9, 0, 0)", "equivalent_wavevectors": 2, "frequency_cm-1": 49, "speed_km_per_s": 6.1, "lifetime_ps": 53, "percent_of_heat": 3.9}, {"branch": 1, "at": "q = (1/9, 1/9, 0)", "equivalent_wavevectors": 4, "frequency_cm-1": 30, "speed_km_per_s": 2.9, "lifetime_ps": 140, "percent_of_heat": 3.5}, {"branch": 3, "at": "q = (0, 0, 1/9)", "equivalent_wavevectors": 2, "frequency_cm-1": 50, "speed_km_per_s": 6.5, "lifetime_ps": 38, "percent_of_heat": 2.9}, {"branch": 3, "at": "q = (0, 1/9, 0)", "equivalent_wavevectors": 2, "frequency_cm-1": 41, "speed_km_per_s": 6.2, "lifetime_ps": 49, "percent_of_heat": 2.8}, {"branch": 1, "at": "q = (0, 1/9, 1/9)", "equivalent_wavevectors": 4, "frequency_cm-1": 35, "speed_km_per_s": 3.3, "lifetime_ps": 76, "percent_of_heat": 2.5}, {"branch": 2, "at": "q = (0, 0, 1/9)", "equivalent_wavevectors": 2, "frequency_cm-1": 28, "speed_km_per_s": 3.8, "lifetime_ps": 82, "percent_of_heat": 2.1}, {"branch": 3, "at": "q = (0, 1/9, 1/9)", "equivalent_wavevectors": 4, "frequency_cm-1": 63, "speed_km_per_s": 5.8, "lifetime_ps": 19, "percent_of_heat": 2.0}, {"branch": 1, "at": "q = (0, 0, 1/9)", "equivalent_wavevectors": 2, "frequency_cm-1": 26, "speed_km_per_s": 3.4, "lifetime_ps": 86, "percent_of_heat": 1.8}], "heat_capacity_weighted_anharmonic_linewidth_percent_of_frequency": 1.8, "cubic_forces_at_classical_thermal_displacements_percent_of_harmonic": 14, "four_phonon_percent_of_heat_carrying_phonons_scattering": 4, "tunnelling_percent_of_conductivity": 4}, "ground_state": {"method": "r²SCAN+U", "program": "dft", "energy_above_hull_meV_per_atom": 0, "magnetic_order": "antiferromagnetic"}, "notes_on_the_results": {"notes": ["The conductivity would be 4% higher without four-phonon scattering, and 1% higher in the relaxation-time approximation.", "Our own correction for the longest sound waves, which phono3py's mesh samples poorly, gives 14% of the conductivity.", "The grains' walls are taken to scatter every phonon. The conductivity in grains includes 0.42 W/(m K) of tunnelling, which was calculated again with the walls' scattering added to the modes' widths. The values by axis within one grain include tunnelling.", "Tunnelling isn't calculated again for the mean values without four-phonon scattering and with one isotope of each element, but is held at 0.41 W/(m K).", "By the fitted force constants, the lowest optical mode at Γ is 115 cm⁻¹, moving the atoms mostly along a, with 89% of its kinetic energy on Ta; and the lowest mode of the waves that double the cell, at q = (0, 1/2, 0), is 69 cm⁻¹, moving the atoms mostly along a, with 77% of its kinetic energy on Ta and 16% on Fe. A mode can be low because its atoms are heavy, so these shares needn't show which atom is held most loosely.", "A separate calculation of its harmonic spectrum, by frozen waves, found no imaginary mode at its own wavevectors."]}, "run_times": {"this_property": ["Drawing of randomly displaced supercells: 2 s on 4 vCPUs (AMD EPYC).", "r²SCAN+U single point, 62 runs (spin-polarised): from 22 s (120 atoms, 2 k-points) to 56 s (120 atoms, 6 k-points) on 16 vCPUs, summing to 36 min.", "PBEsol+U single point (24 atoms, 36 k-points, spin-polarised): 17 s on 4 vCPUs (AMD EPYC).", "PBEsol+U single point (24 atoms, 150 k-points, spin-polarised): 25 s on 16 vCPUs (Intel Xeon).", "PBEsol+U relaxation (24 atoms, 36 k-points, spin-polarised, 6 steps): 12 s on 16 vCPUs (AMD EPYC).", "PBEsol+U single point with band energies, 3 runs (24 atoms, 150 k-points, spin-polarised): from 22 s (bands at 45 k-points) to 37 s (bands at 90 k-points) on 16 vCPUs (AMD EPYC), summing to 86 s.", "PBEsol+U DFPT permittivity and Born charges with their ground state (24 atoms, 75 k-points, further k-points of its own for the field's response, spin-polarised): 78 s on 16 vCPUs (AMD EPYC).", "phono3py and FourPhonon, phonon Boltzmann transport with three-phonon scattering and randomly sampled four-phonon processes, after a fit of force constants to given forces (12 atoms, 729 three-phonon q-points): 5.8 min on 16 vCPUs (AMD EPYC).", "Together these used 12 vCPU-hours."]}}